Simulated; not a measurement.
{"formula": "TlAl3S5", "space_group": "C2/m", "property": "refractive index and optical absorption", "method": {"name": "r²SCAN by independent particles, moved to HSE06's gap, without excitons, local fields, phonons or spin–orbit coupling", "program": "dft", "known_error": "In our tests on 54 crystals with direct gaps over 1.2 eV, it missed the refractive index measured below the gap by 3% on average, while Abbe numbers were about a quarter too high, and absorption near the edge was often only half the measured."}, "notes": ["If p, d or f levels of Tl form a band edge, spin–orbit coupling mixes them, which can brighten a weak or forbidden transition, though not one that parity forbids, and can shrink the spread between polarisations.", "The onsets share the error of HSE06's gap. In our tests on 56 compounds of Tl, Pb or Bi, HSE06 without spin–orbit coupling missed the measured gap by 0.5 eV on average, and was usually too wide.", "Coordinates of k are in the reciprocal axes of the conventional cell.", "The remaining notes are on the crystal's structure and ground state.", "The gap in r²SCAN is typically 20 to 30% too narrow, by our tests.", "With spin–orbit coupling a gap in r²SCAN is usually too narrow, so it needn't be nearer the real one than the gap without."], "caution": "Some of these results are doubtful; see the notes after them.", "structure": {"cell": {"a": 19.586, "b": 3.529, "c": 11.992, "beta": 121.58}, "sites": [["Tl", "4i", 0.2376, 0, 0.3201], ["Al", "2a", 0, 0, 0], ["Al", "2c", 0, 0, 0.5], ["Al", "4i", 0.3341, 0, 0.1031], ["Al", "4i", 0.4723, 0, 0.7122], ["S", "4i", 0.079, 0, 0.8978], ["S", "4i", 0.0972, 0, 0.4278], ["S", "4i", 0.241, 0, 0.8753], ["S", "4i", 0.4217, 0, 0.8475], ["S", "4i", 0.4299, 0, 0.3465]], "relaxed_in": "r²SCAN", "starting_structure": "a guess, made by putting other elements into another crystal's structure, and relaxing or resizing it with learned potentials"}, "values": {"refractive_index_at_long_wavelengths": 2.55, "electronic_permittivity": 6.49, "refractive_index_at_589_nm": 2.69, "refractive_index_at_589_nm_by_polarisation": {"at 11° from c": 2.67, "along b": 2.68, "at 20° from a": 2.72}, "birefringence_at_long_wavelengths": 0.03, "birefringence_at_589_nm": 0.047, "abbe_number": 14, "onset_of_direct_absorption_at_1_per_μm_eV": 3.38, "onset_above_band_gap_eV": 0.7, "onset_of_direct_absorption_at_10_per_μm_eV": 3.73, "direct_absorption_at_589_nm_per_μm": 0, "efficiency_of_an_ideal_solar_cell_0.5_μm_thick_by_direct_absorption_percent": 1.6}, "ground_state": {"method": "r²SCAN", "program": "dft", "energy_above_hull_meV_per_atom": 42, "magnetic_order": "none"}, "notes_on_the_results": {"notes": ["Every transition is moved up by 0.40 eV, which makes the least direct gap 3.20 eV, as in HSE06. The band gap in HSE06 is 2.67 eV, and without phonons nothing is absorbed between the two.", "The transition across r²SCAN's least direct gap, at the zone-boundary point k = (0, 0, 0.5), is forbidden or nearly so: its Kane energy 2|p|²/m is under 0.01 eV. The first transition at that point whose mean Kane energy is 1 eV or more lies 1.16 eV higher.", "Some polarisation reaches 1 per μm at 3.34 eV, and at 3.46 eV all of them do, a spread of 0.12 eV. The first polarisation lies nearly perpendicular to the bc plane and the last at 20° from c, 74° apart.", "Up to 10 eV, the mean ε₂, smoothed by 0.1 eV, has peaks of 11 at 6.5 eV and 11 at 7.6 eV.", "Sunlight (AM1.5G) offers 4.3 mA/cm² above the band gap of 2.67 eV, of which a film 500 nm thick on a mirror, with no reflection at its front, absorbs 0.7 by direct transitions. With only the radiative loss of a perfect absorber with that gap, a film's efficiency would be 1.6%. With so indirect a gap a real film also absorbs with a phonon's help, as silicon does, and could be far more efficient.", "Spin–orbit coupling, which is left out, narrows the least direct gap by 0.07 eV, and may move the onsets by as much."]}, "run_times": {"this_property": ["HSE06 single point with band energies (18 atoms, 48 k-points, bands at 6 k-points): 21 s on 16 vCPUs (Intel Xeon).", "r²SCAN single point with independent-particle optics (18 atoms, 48 k-points, 121 bands, k·p interpolation between the k-points): 77 s on 4 vCPUs (Intel Xeon).", "r²SCAN single point with independent-particle optics (18 atoms, 48 k-points, 1 k-point for the optics, 33 empty bands): 28 s on 4 vCPUs (Intel Xeon).", "Together these used 13 vCPU-minutes."]}}